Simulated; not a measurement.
{"formula": "NpCo2", "space_group": "R3m", "property": "plasma frequency and Fermi velocity", "method": {"name": "r²SCAN", "program": "The DFT code and BoltzTraP2 26.3.1", "known_error": "In our tests on 28 metals, its plasma frequencies missed the measured ones by 13% in the median and were mostly too high, most of all in the magnets Fe and FeSn, at 1.7 and 2.6 times the measured."}, "notes": ["BoltzTraP2 interpolated the bands from 396 irreducible k-points. The sums over the Fermi surface are at 300 K, without spin–orbit coupling. The plasma frequency is Drude's, unscreened. All electrons are taken to have one mean free path λ, which isn't calculated. Correlations that make electrons heavier are left out.", "In reality an actinide's 5f bands are much changed by spin–orbit coupling and by correlation, which are left out, so these figures are only a rough guide wherever those bands reach the Fermi level.", "These are the figures of the magnetic order that is given, and can change much with that order.", "The remaining notes are on the crystal's structure and ground state.", "r²SCAN puts the magnetic metals Cr, Fe and Co too low in energy beside many of their compounds, so one that has been made can seem unstable, most of all where that element is among its competing phases.", "A partly filled 5f shell has several states in r²SCAN, and a calculation can end in one that is up to 0.1 eV per atom above the lowest, with another gap and another ranking of the magnetic orders. In our tests, r²SCAN's volumes for metals with moments on uranium, plutonium or americium ran from 6% too small to 15% too large. An order of the 5f electrons can distort a crystal far more here than it really does: in our tests it strained a cubic one by 3.5%.", "The ground state's moments on neptunium are the spins alone, without the orbital moments that spin–orbit coupling brings. The real moments on neptunium, and their order, may be quite different, and in many such metals they vanish.", "DFT can miss strong correlation in the 5f bands of neptunium, so the real states at the Fermi level may be quite different.", "r²SCAN can give a metal moments that are too large, or that the real one lacks, and can choose the wrong order."], "caution": "The crystal's structure or ground state is in some doubt; see the notes after the results.", "values": {"plasma_frequency_eV": 1.11, "rms_fermi_velocity_1e5_m_per_s": 0.77, "resistivity_times_mean_free_path_1e-16_ohm_m2": 37.4, "lowest_plasma_frequency_eV": 1.1, "highest_plasma_frequency_eV": 1.11, "resistivity_times_mean_free_path_along_best_axis_1e-16_ohm_m2": 34.3, "resistivity_times_mean_free_path_along_worst_axis_1e-16_ohm_m2": 45.3}, "structure": {"cell": {"a": 4.843, "c": 13.175}, "sites": [["Np", "3a", 0, 0, 0], ["Np", "3a", 0, 0, 0.2412], ["Co", "3a", 0, 0, 0.6144], ["Co", "9b", 0.1667, 0.8333, 0.4513]], "relaxed_in": "r²SCAN", "starting_structure": "a measured one from the Crystallography Open Database"}, "ground_state": {"method": "r²SCAN", "program": "dft", "energy_above_hull_meV_per_atom": 2, "magnetic_order": "antiferromagnetic"}, "notes_on_the_results": {"notes": ["The plasma frequency is 1.11 eV in the ab plane and 1.10 along c, with a root mean square of 1.11. On their own k-mesh, these sums have 1.17 states per eV and atom at the Fermi level.", "The resistivity times λ is 34.3 × 10⁻¹⁶ Ω m² in the ab plane and 45.3 along c, with a harmonic mean of 37.4.", "The remaining notes are on the crystal's structure and ground state.", "The crystal's relaxation began in space group Fd-3m with 6 atoms in the primitive cell, and didn't keep that symmetry.", "Against the structure on which the magnetic orders were first compared, the lowest one's relaxation strains the crystal by up to 7.2% and shifts atoms by up to 0.08 Å."]}, "run_times": {"this_property": ["r²SCAN single point with band energies, 5 runs (12 atoms, 512 k-points, spin-polarised): from 81 s (bands at 58 k-points) to 4.3 min (bands at 320 k-points) on 16 vCPUs (AMD EPYC), summing to 12 min.", "BoltzTraP2, band interpolation and Boltzmann transport, 3 runs (12 atoms, 20 bands): from 5 s (58 irreducible k-points) to 9 s (396 irreducible k-points) on 4 vCPUs (AMD EPYC), summing to 20 s.", "Together these used 3.3 vCPU-hours."]}}